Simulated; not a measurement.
{"formula": "Sr3GaSb3", "space_group": "Cmce", "property": "band gap", "method": {"name": "HSE06, without phonons or spin–orbit coupling, but for the values that name the coupling", "program": "dft", "known_error": "In our tests on 27 semiconductors to which it gave under 1 eV, HSE06 missed the measured gap by 0.2 eV on average."}, "notes": ["The change that spin–orbit coupling makes to the gap is from HSE06 made self-consistent with it.", "In our tests on 16 gaps under 4 eV, HSE06 with the coupling was 0.2 eV narrower than measured on average, and it can be 1 eV narrower in an ionic crystal.", "The remaining notes are on the crystal's structure and ground state.", "The ground state's band edges weren't searched for again with spin–orbit coupling, so its gap with that may be too wide. The ground state's two gaps alone don't show whether spin–orbit coupling has inverted the bands."], "values": {"band_gap_eV": 0.56, "gap_type": "direct", "valence_top_at": "Γ", "conduction_bottom_at": "Γ", "least_direct_gap_eV": 0.56, "band_gap_with_spin_orbit_eV": 0.34, "least_direct_gap_with_spin_orbit_eV": 0.34}, "structure": {"cell": {"a": 20.444, "b": 6.862, "c": 13.488}, "sites": [["Sr", "8f", 0, 0.1953, 0.1432], ["Sr", "16g", 0.175, 0.202, 0.872], ["Ga", "8d", 0.4122, 0, 0], ["Sb", "8f", 0, 0.2093, 0.3915], ["Sb", "16g", 0.1612, 0.2149, 0.6237]], "relaxed_in": "r²SCAN+rVV10", "starting_structure": "a calculated one from the Alexandria database"}, "ground_state": {"method": "r²SCAN+rVV10", "program": "dft", "energy_above_hull_meV_per_atom": 5, "band_gap_eV": 0.31, "band_gap_with_spin_orbit_eV": 0.12, "magnetic_order": "none"}, "notes_on_the_results": {"notes": ["The remaining notes are on the crystal's structure and ground state.", "The crystal lies 5 meV per atom above another structure of this formula, a measured one (COD 7222863) in space group P2_1/c."]}, "run_times": {"this_property": ["HSE06 single point with band energies, 2 runs (28 atoms): 29 s (6 k-points, bands at 2 k-points) and 33 s (12 k-points, bands at 1 k-point) on 32 vCPUs (Intel Xeon).", "HSE06+SOC single point (28 atoms, 12 k-points): 5.9 min on 32 vCPUs (Intel Xeon).", "HSE06+SOC single point with band energies, 2 runs (28 atoms, 12 k-points, bands at 4 k-points): 10 to 16 min each on 32 vCPUs (Intel Xeon).", "Together these used 18 vCPU-hours."]}}